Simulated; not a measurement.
{"formula": "Tl4PbU3O12", "space_group": "Im-3m", "property": "spin–orbit splittings at the band edges", "method": {"name": "r²SCAN with spin–orbit coupling", "program": "dft", "known_error": "In our tests on 11 semiconductors with no atom heavier than tellurium, r²SCAN's split-off energies were typically 5% under the measured ones (in Carrier and Wei, arXiv:cond-mat/0403409), while its gaps are usually too narrow, and its spin splittings have had only one test against measurement (Sakano et al., arXiv:1205.3005)."}, "notes": ["The bands, and so the gap, were made self-consistent with spin–orbit coupling, with no atom moved.", "The crystal has an inversion, which with time reversal keeps every level twofold, so no band's spins are split.", "The remaining notes are on the crystal's structure and ground state.", "Where empty 5f levels set the gap, that in r²SCAN can be far narrower than a hybrid functional's, and we haven't tested it against measurement.", "With spin–orbit coupling a gap in r²SCAN is usually too narrow, so it needn't be nearer the real one than the gap without."], "values": {"r²SCAN_gap_without_the_coupling_eV": 1.76, "r²SCAN_gap_with_the_coupling_eV": 1.5, "valence_top_at": "N", "conduction_bottom_at": "Γ", "valence_spin_splitting_meV": 0, "valence_spin_splitting_coefficient_α_eV_Å": 0, "conduction_spin_splitting_meV": 0, "conduction_spin_splitting_coefficient_α_eV_Å": 0}, "structure": {"cell": {"a": 8.78}, "sites": [["Tl", "8c", 0.25, 0.25, 0.25], ["Pb", "2a", 0, 0, 0], ["U", "6b", 0, 0.5, 0.5], ["O", "12d", 0.25, 0, 0.5], ["O", "12e", 0.2807, 0, 0]], "relaxed_in": "r²SCAN", "starting_structure": "a calculated one from the Alexandria database"}, "ground_state": {"method": "r²SCAN", "program": "dft", "energy_above_hull_meV_per_atom": 3, "magnetic_order": "none"}, "notes_on_the_results": {"notes": ["Without the coupling, neither edge is a threefold level that lies clear of the other bands, so no split-off energy is given."]}, "run_times": {"this_property": ["r²SCAN+SOC single point with band energies (20 atoms, 3×3×3 k-mesh, with a search for the band edges over many further k-points): 11 s on 16 vCPUs (Intel Xeon)."]}}